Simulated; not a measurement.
{"series": "Core levels of the products of the adsorption of the compounds MCl4 on Ir(111), with a quarter layer of O in fcc hollows (2×2)", "what_changes": "the central atom M", "about": "These values are gathered from the members' own records, and the series may have further members that aren't given here. A pair of members is compared in the methods that have both. The methods disagree on it if two put it in opposite orders, each by more than any stated margin, and it's otherwise too close to tell if one is within that margin. Signs are counted likewise. A percentage is null where the mean size is within the margin. Agreement between methods doesn't show that they're right.", "quantities": [{"quantity": "shift of the named atom's line from the free molecule's, in eV", "methods_and_checks": ["Plane-wave PAW DFT in VASP 6.6.1, as the difference of total energies with and without a core hole, corrected on a surface for the hole's periodic images. Each functional takes the same structure, which r²SCAN+rVV10 in our DFT code relaxed, mostly from a learned potential's proposal. Each element's binding energies are tied to one measured line, so the functionals' agreement on their size shows little, and it's their changes between members that test them. The runs have a frozen core, and on our test molecules r²SCAN's 2p shifts of Al, Si, P and S were on average 6 to 7% larger than all-electron PySCF's, by up to 0.6 eV, and some metals' were off by as large a share or more. A small shift whose initial- and final-state parts nearly cancel can be off by a larger one. A member with unlike atoms of an element gives the sort that its note names. Unless the quantity names an element, that atom can be of another element from one member to the next, as the one that binds comes first. Outside metals each face has its own zero, its vacuum level, so a change of binding energy between faces includes that of their potentials, and spectra wouldn't show it as it stands. Members can differ in their site and coverage, and their own records have the known errors."], "members": [{"member": "SiCl4", "note": "2p3/2 of Si in Cl3Si, bonded to 3 Cl, and to O of the surface; counted from free SiCl4's Si bonded to 4 Cl; its sort is unchecked against measurements", "r²SCAN": -2.34, "RPBE": -2.42, "PBEsol": -2.27}, {"member": "GeCl4", "note": "3d5/2 of Ge in ClGe, bonded to Cl, and to 3 Ir of the surface; counted from free GeCl4's Ge bonded to 4 Cl; its sort is unchecked against measurements", "r²SCAN": -4.18, "RPBE": -4.11, "PBEsol": -3.9}, {"member": "SnCl4", "note": "3d5/2 of Sn in ClSn, bonded to Cl, and to 3 Ir of the surface; counted from free SnCl4's Sn bonded to 4 Cl; its sort is unchecked against measurements", "r²SCAN": -3.63, "RPBE": -3.65, "PBEsol": -3.48}], "agreement": {"margin": 0.1, "all methods": {"on_each_member's_sign": {"agree": 3, "disagree": 0}, "on_each_pair's_order": {"agree": 3, "disagree": 0}}, "RPBE against r²SCAN": {"on_each_member's_sign": {"agree": 3, "disagree": 0}, "on_each_pair's_order": {"agree": 3, "disagree": 0}, "mean_difference": -0.01, "mean_absolute_difference_as_percent_of_the_mean_size": 1.7, "mean_absolute_difference_in_changes_between_members_as_percent_of_their_mean_size": 8.2}, "PBEsol against r²SCAN": {"on_each_member's_sign": {"agree": 3, "disagree": 0}, "on_each_pair's_order": {"agree": 3, "disagree": 0}, "mean_difference": 0.167, "mean_absolute_difference_as_percent_of_the_mean_size": 4.9, "mean_absolute_difference_in_changes_between_members_as_percent_of_their_mean_size": 11.4}}}, {"quantity": "Cl 2p3/2 binding energy from the Fermi level, in eV", "methods_and_checks": ["Plane-wave PAW DFT in VASP 6.6.1, as the difference of total energies with and without a core hole, corrected on a surface for the hole's periodic images. Each functional takes the same structure, which r²SCAN+rVV10 in our DFT code relaxed, mostly from a learned potential's proposal. Each element's binding energies are tied to one measured line, so the functionals' agreement on their size shows little, and it's their changes between members that test them. The runs have a frozen core, and on our test molecules r²SCAN's 2p shifts of Al, Si, P and S were on average 6 to 7% larger than all-electron PySCF's, by up to 0.6 eV, and some metals' were off by as large a share or more. A small shift whose initial- and final-state parts nearly cancel can be off by a larger one. A member with unlike atoms of an element gives the sort that its note names. Unless the quantity names an element, that atom can be of another element from one member to the next, as the one that binds comes first. Outside metals each face has its own zero, its vacuum level, so a change of binding energy between faces includes that of their potentials, and spectra wouldn't show it as it stands. Members can differ in their site and coverage, and their own records have the known errors."], "members": [{"member": "SiCl4", "note": "2p3/2 of Cl, bonded to 2 Ir of the surface; its sort is unchecked against measurements", "r²SCAN": 198.08, "RPBE": 198.19, "PBEsol": 198.24}, {"member": "GeCl4", "note": "2p3/2 of Cl, bonded to Ir of the surface; its sort is unchecked against measurements", "r²SCAN": 196.88, "RPBE": 197.04, "PBEsol": 197.09}, {"member": "SnCl4", "note": "2p3/2 of Cl, bonded to Ir of the surface; its sort is unchecked against measurements", "r²SCAN": 197.29, "RPBE": 197.41, "PBEsol": 197.46}], "agreement": {"margin": 0.1, "all methods": {"on_each_member's_sign": {"agree": 3, "disagree": 0}, "on_each_pair's_order": {"agree": 3, "disagree": 0}}, "RPBE against r²SCAN": {"on_each_member's_sign": {"agree": 3, "disagree": 0}, "on_each_pair's_order": {"agree": 3, "disagree": 0}, "mean_difference": 0.13, "mean_absolute_difference_as_percent_of_the_mean_size": 0.1, "mean_absolute_difference_in_changes_between_members_as_percent_of_their_mean_size": 4.2}, "PBEsol against r²SCAN": {"on_each_member's_sign": {"agree": 3, "disagree": 0}, "on_each_pair's_order": {"agree": 3, "disagree": 0}, "mean_difference": 0.18, "mean_absolute_difference_as_percent_of_the_mean_size": 0.1, "mean_absolute_difference_in_changes_between_members_as_percent_of_their_mean_size": 4.2}}}, {"quantity": "shift from the substrate's own line, of a surface atom that the species has changed, in eV", "methods_and_checks": ["Plane-wave PAW DFT in VASP 6.6.1, as the difference of total energies with and without a core hole, corrected on a surface for the hole's periodic images. Each functional takes the same structure, which r²SCAN+rVV10 in our DFT code relaxed, mostly from a learned potential's proposal. Each element's binding energies are tied to one measured line, so the functionals' agreement on their size shows little, and it's their changes between members that test them. The runs have a frozen core, and on our test molecules r²SCAN's 2p shifts of Al, Si, P and S were on average 6 to 7% larger than all-electron PySCF's, by up to 0.6 eV, and some metals' were off by as large a share or more. A small shift whose initial- and final-state parts nearly cancel can be off by a larger one. A member with unlike atoms of an element gives the sort that its note names. Unless the quantity names an element, that atom can be of another element from one member to the next, as the one that binds comes first. Outside metals each face has its own zero, its vacuum level, so a change of binding energy between faces includes that of their potentials, and spectra wouldn't show it as it stands. Members can differ in their site and coverage, and their own records have the known errors."], "members": [{"member": "SiCl4", "note": "4f7/2 of surface Ir bonded to 9 Ir, and to Cl of the species; its sort is unchecked against measurements", "r²SCAN": -0.42, "RPBE": -0.41, "PBEsol": -0.39}, {"member": "GeCl4", "note": "4f7/2 of surface Ir bonded to 9 Ir, and to Cl of the species; its sort is unchecked against measurements", "r²SCAN": -0.26, "RPBE": -0.24, "PBEsol": -0.23}, {"member": "SnCl4", "note": "4f7/2 of surface Ir bonded to 9 Ir, and to Cl of the species; its sort is unchecked against measurements", "r²SCAN": -0.31, "RPBE": -0.3, "PBEsol": -0.28}], "agreement": {"margin": 0.1, "all methods": {"on_each_member's_sign": {"agree": 3, "disagree": 0}, "on_each_pair's_order": {"agree": 2, "disagree": 0, "too_close_to_tell": 1}}, "RPBE against r²SCAN": {"on_each_member's_sign": {"agree": 3, "disagree": 0}, "on_each_pair's_order": {"agree": 2, "disagree": 0, "too_close_to_tell": 1}, "mean_difference": 0.0133, "mean_absolute_difference_as_percent_of_the_mean_size": 4.0, "mean_absolute_difference_in_changes_between_members_as_percent_of_their_mean_size": 6.3}, "PBEsol against r²SCAN": {"on_each_member's_sign": {"agree": 3, "disagree": 0}, "on_each_pair's_order": {"agree": 2, "disagree": 0, "too_close_to_tell": 1}, "mean_difference": 0.03, "mean_absolute_difference_as_percent_of_the_mean_size": 9.1, "mean_absolute_difference_in_changes_between_members_as_percent_of_their_mean_size": 0.0}}}]}